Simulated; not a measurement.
{"property": "XPS core-level shifts at a defect", "host": "α-Al₂O₃", "formula": "Al2O3", "space_group": "R-3c", "defect": "La on a site of Al next to Y on a site of Al", "symbol": "La_Al–Y_Al(0)", "charge": 0, "series": ["Core-level shifts of Y in α-Al₂O₃", "Core-level shifts of the host's atoms around a guest on a site of Al next to Y on a site of Al in α-Al₂O₃"], "method": "Every value is calculated by DFT, and not measured, in the plane-wave PAW program VASP 6.6.1. The cell has 190 sites, on a lattice from r²SCAN in our DFT code, with one mean-value k-point, a cutoff of 410 eV and the PAW files Al_GW, La, O and Y_sv. The start is the lowest state of this charge in an earlier search of many sites, shapes and spins, in r²SCAN and HSE06. Its relaxation is in the meta-GGA r²SCAN, as a closed shell. That state's bonds, charges and core levels are used to choose at most three atoms, within 5.5 Å of the defect. On that structure, r²SCAN, the screened hybrid HSE06 and the GGA PBEsol give each one's binding energy as the difference of two total energies (ΔSCF), without and with a whole core hole. Its electron leaves the cell, the valence electrons relax, and the atoms and the other core electrons are held. The hole has no spin, and there is no spin–orbit coupling. Such an energy holds a constant of the PAW file, so only its shift is given, from a reference in the same supercell. Our own code aligns each cell with the perfect one by its far atoms' core levels, and takes out the potential of a charged defect's images, as Kumagai and Oba's point charges (Phys. Rev. B 89, 195205) in the crystal's calculated static permittivity. Bader charges are from critic2, with the smooth valence density summed in the whole density's basins, so they can differ from all-electron ones. The warm-ups start from neutral atoms' density, which in a charged cell draws a harmless warning from VASP's mixer (BRMIX).", "definitions": "A positive shift is to a higher binding energy. It's that between two peaks of one sample, with one Fermi level, in the limit of few defects. A defect that moves the Fermi level also moves all the peaks together, which isn't counted. A charged defect's own potential is counted, with no screening by free carriers or by a nearby defect of the other sign. The initial-state part is from the Kohn–Sham core level in the ground state, and the screening part is the rest, which is negative where the electrons screen the hole better than at the reference. The final state is the one that an SCF with a closed shell reached, and there are no satellites, widths or intensities. Few atoms lie beside a dilute defect, so a shift doesn't show that its peak could be seen. A small v is a vacancy.", "lab_check": "This method missed its lab check, whose mark was a mean miss of 25%. On 36 shifts of a host's atom with one or two known bonds changed, r²SCAN's mean miss was 0.63 eV, or 56% of the measured shifts' mean size (59% in HSE06 and 52% in PBEsol). Of the 34 that were measured at 0.3 eV or more, it gave 33 the right sign and 1 almost no shift, but it gave the smaller shift of Si–H in silicon the wrong sign. All are lines of O, C, Si, Ge or As, so no metal's line was checked, and none was measured at a lone defect in a bulk crystal. They are of the same bond at a surface, at an interface or in a film, where its strain, screening and charge differ. Our shift was too large in 13 of the 14 where our defect was charged (mostly O–H), and too small in 15 of the 22 where it was neutral. On 6 shifts between two forms of a guest, mostly in heavily doped or implanted samples, r²SCAN's mean miss was 2.55 eV (89%), with every sign right. Most of that miss is from two shifts in SiO₂ between forms of opposite charge, which it made about 2.5 times too large.", "known_error": "In our tests in r²SCAN, a cell about twice as large moved 35 shifts at 16 charged defects by a mean 0.02 eV (1.5% of their mean size) and at most 0.08, and 12 shifts at 6 neutral ones by a mean 0.04 eV (6%) and at most 0.15, at a deep defect in silicon. A cutoff of 600 eV with harder PAW files for the light elements moved 20 shifts by a mean 0.01 eV (0.7%). Like atoms' core levels in the perfect cells differ by up to 0.04 eV, and mostly by under 0.01, so a shift of under 0.1 eV means little. Searching 61 defects again, with three times the random moves, found a lower state at 7 of their 183 stable charges (4%).", "notes": ["La's own line isn't given, as charge that falls into its 4f shell splits that line."], "lines": [{"line": "Y 3d", "atom": "Y1", "which": "the defect's own Y", "neighbours_in_r²SCAN": "10 O at 2.04 to 3.06 Å", "Bader_charge_in_r²SCAN_e": 2.16, "against": "the line of Y_Al(0) in the same crystal", "shift_eV": {"r²SCAN": 0.09, "HSE06": 0.1, "PBEsol": 0.07}, "agreement_between_methods": "The three methods agree that it's within 0.1 eV of zero. They span 0.03 eV.", "parts_in_r²SCAN_eV": {"initial_state": 0.15, "screening": -0.06}, "alignment_and_images_included_in_r²SCAN_eV": 0.17, "reference_sites_in_r²SCAN": [{"neighbours": "6 O at 2.06 to 2.29 Å", "Bader_charge_e": 2.17}]}, {"line": "O 1s", "atom": "O6", "which": "the O whose bonds the defect changes most, or one of several such, which is on or near a site of its own, 2.1 Å from the nearest part of the defect", "neighbours_in_r²SCAN": "2 Al at 1.80 to 1.92 Å, 1 La at 2.15 Å and 1 Y at 2.22 Å", "Bader_charge_in_r²SCAN_e": -1.52, "against": "the line of O in the perfect crystal", "shift_eV": {"r²SCAN": -0.96, "HSE06": -0.91, "PBEsol": -0.89}, "agreement_between_methods": "The three methods agree on the sign. They span 0.07 eV, or 8% of their mean size.", "parts_in_r²SCAN_eV": {"initial_state": -0.63, "screening": -0.33}, "alignment_and_images_included_in_r²SCAN_eV": 0.2, "reference_sites_in_r²SCAN": [{"neighbours": "4 Al at 1.86 to 1.97 Å", "Bader_charge_e": -1.67}]}, {"line": "O 1s", "atom": "O14", "which": "of the O at and around the defect, the one with the largest positive initial-state shift, which is on or near a site of its own, 2.8 Å from the nearest part of the defect", "neighbours_in_r²SCAN": "4 Al at 1.89 to 2.14 Å and 1 La at 2.84 Å", "Bader_charge_in_r²SCAN_e": -1.67, "against": "the line of O in the perfect crystal", "shift_eV": {"r²SCAN": 0.08, "HSE06": 0.09, "PBEsol": 0.06}, "agreement_between_methods": "The three methods agree that it's within 0.1 eV of zero. They span 0.03 eV.", "parts_in_r²SCAN_eV": {"initial_state": 0.39, "screening": -0.31}, "alignment_and_images_included_in_r²SCAN_eV": 0.2, "reference_sites_in_r²SCAN": [{"neighbours": "4 Al at 1.86 to 1.97 Å", "Bader_charge_e": -1.67}]}], "structure_in_r²SCAN": {"shape": "One Y lies 0.36 Å from a 6-fold site of Al, with 9 O at 2.04 to 3.05 Å. One La lies 0.55 Å from a 6-fold site of Al, with 9 O at 2.15 to 2.92 Å. Those two atoms are 3.43 Å apart.", "largest_force_eV_per_Å": 0.02, "triplet_above_the_closed_shell_at_this_structure_and_k_point_eV": 6.85, "nearest_and_most_shifted_atoms": {"columns": "atom, x, y and z (Å from the defect's middle), Bader charge (e), and initial-state shift (eV; Al 2p, O 1s and Y 3d) from its own site in the perfect crystal, or for one of the defect's own atoms from its reference", "rows": ["Y1 1.223 -0.685 0.984 +2.16 +0.15", "La2 -1.223 0.685 -0.984 +2.04 –", "O3 2.236 -2.384 1.497 -1.60 -0.26", "O4 2.056 1.123 1.549 -1.60 -0.27", "O5 -0.837 -0.766 1.410 -1.61 +0.17", "O6 0.908 0.687 -0.734 -1.52 -0.63", "O7 -2.206 2.571 -0.670 -1.58 -0.38", "O8 -2.424 -1.080 -0.683 -1.58 -0.39", "O9 0.314 -1.948 -0.747 -1.63 -0.04", "O10 2.754 -0.813 -0.781 -1.62 -0.52", "O11 -0.416 -0.606 -2.935 -1.62 -0.49", "O12 -0.517 2.057 -2.933 -1.62 -0.45", "O13 -2.777 0.636 -2.925 -1.62 -0.43", "O14 -0.356 2.033 1.360 -1.67 +0.39", "O15 -2.914 0.820 1.394 -1.67 +0.32", "Al16 3.601 -2.144 0.111 +2.50 -0.14", "O17 0.234 0.680 3.542 -1.68 +0.39"]}, "references": {"Y_Al(0)": "One Y lies 0.32 Å from a 6-fold site of Al, with 6 O at 2.06 to 2.29 Å."}, "primitive_cell_Å": ["-4.7596 0.0000 0.0000", "2.3798 -4.1219 0.0000", "-2.3798 1.3740 4.3321"], "supercell_matrix": [[-2, -3, -1], [0, 2, -1], [3, 0, -1]], "nearest_image_Å": 12.7}, "run_times": ["r²SCAN relaxation in VASP, with core levels and a triplet's single point, 2 runs (190 atoms): 634 to 1,250 s each on 16 vCPUs (AMD EPYC).", "r²SCAN relaxation of the perfect cell in VASP, with core levels and Bader charges (190 atoms): 284 s on 16 vCPUs (AMD EPYC).", "r²SCAN single point in VASP, and its Bader charges in critic2, 3 runs (190 atoms): 213 to 240 s each on 16 vCPUs (AMD EPYC, Intel Xeon).", "r²SCAN single points without a core hole and with each, in VASP, from a semilocal warm-up, 3 runs (190 atoms): 305 to 1,769 s each on 16 vCPUs (AMD EPYC).", "HSE06 single point without a core hole, in VASP, from a semilocal warm-up, 3 runs (190 atoms): 874 to 1,951 s each on 16 vCPUs (AMD EPYC, Intel Xeon).", "HSE06 single point with a core hole, in VASP, from a semilocal warm-up, 5 runs (190 atoms): 1,000 to 1,561 s each on 16 vCPUs (AMD EPYC, Intel Xeon).", "PBEsol single points without a core hole and with each, in VASP, from a semilocal warm-up, 3 runs (190 atoms): 247 to 640 s each on 16 vCPUs (AMD EPYC).", "PBEsol single point without a core hole, in VASP, from a semilocal warm-up (190 atoms): 63 s on 16 vCPUs (Intel Xeon)."]}